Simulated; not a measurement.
{"formula": "K2As2P", "space_group": "Fmmm", "property": "electric field gradients and quadrupole couplings", "method": {"name": "r²SCAN+rVV10", "program": "dft", "known_error": "In our tests on 74 crystals, 83 quadrupole couplings of various elements lay typically 10% from the measured ones, and within 25% four times in five, though small ones can be far off."}, "notes": ["The gradients are for atoms at rest. Vzz is the tensor's principal value of largest size. A coupling is the size of eQVzz/h, for the isotope's tabulated quadrupole moment Q (Stone, IAEA, INDC(NDS)-0833, 2021). A site's number counts its element's sites in the structure's order."], "caution": "Some of these results are doubtful; see the notes after them.", "values": {"sites": {"K1": {"Vzz_1e21_V_per_m2": 1.09, "asymmetry": 0.17, "isotope": "39K", "quadrupole_coupling_size_MHz": 1.59, "highest_NQR_line_MHz": 0.8}, "K2": {"Vzz_1e21_V_per_m2": 1.24, "asymmetry": 0.3, "isotope": "39K", "quadrupole_coupling_size_MHz": 1.81, "highest_NQR_line_MHz": 0.917}, "As": {"Vzz_1e21_V_per_m2": -19.6, "asymmetry": 0.61, "Vzz_axis": "along b", "isotope": "75As", "quadrupole_coupling_size_MHz": 147, "highest_NQR_line_MHz": 78.1}, "P": {"Vzz_1e21_V_per_m2": -7.19, "asymmetry": 0.84}}}, "structure": {"cell": {"a": 8.456, "b": 9.652, "c": 14.655}, "sites": [["K", "8f", 0.25, 0.25, 0.25], ["K", "8h", 0, 0.2433, 0], ["As", "16n", 0.235, 0, 0.4182], ["P", "8i", 0, 0, 0.3419]], "relaxed_in": "r²SCAN+rVV10", "starting_structure": "a calculated one from the Open Quantum Materials Database"}, "ground_state": {"method": "r²SCAN+rVV10", "program": "dft", "energy_above_hull_meV_per_atom": 19, "magnetic_order": "none"}, "notes_on_the_results": {"notes": ["By Löwdin's projections, As's p orbital along the axis of Vzz holds 1.56 electrons, and the two across it 1.08 each on average. These counts move charge from anions to cations, so they compare only between sites with like neighbours, and to about 0.03 electron. In our tests such counts followed large changes of a gradient, but not always those of about 10%.", "Where the asymmetry is near 1, Vzz's sign and axis say little.", "The remaining notes are on the crystal's structure and ground state.", "At its size, the gap in r²SCAN+rVV10 is typically 20 to 40% too narrow, by our tests, and can be under half the real one."]}, "run_times": {"this_property": ["r²SCAN+rVV10 single point with electric field gradients (10 atoms, 147 k-points): 32 s on 4 vCPUs (Intel Xeon).", "r²SCAN+rVV10 single point (10 atoms, 147 k-points): 41 s on 4 vCPUs (Intel Xeon).", "Together these used 4.9 vCPU-minutes."]}}